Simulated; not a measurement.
{"formula": "Y3Co4", "space_group": "Immm", "property": "altermagnetism and spin splitting", "method": {"name": "r²SCAN", "program": "dft", "known_error": "Its classing of a given order agreed with a second analysis for all 137 antiferromagnets in our tests, so it is as sure as the calculated order and structure."}, "notes": ["The remaining notes are on the crystal's structure and ground state.", "r²SCAN puts the magnetic metals Cr, Fe and Co too low in energy beside many of their compounds, so one that has been made can seem unstable, most of all where that element is among its competing phases.", "r²SCAN can give a metal moments that are too large, or that the real one lacks, and can choose the wrong order."], "caution": "The crystal's structure or ground state is in some doubt; see the notes after the results.", "values": {"is_altermagnet": false, "largest_spin_moment_within_a_sphere_μB": 1.54}, "structure": {"cell": {"a": 3.91, "b": 4.113, "c": 16.833}, "sites": [["Y", "2a", 0, 0, 0], ["Y", "4j", 0.5, 0, 0.1864], ["Co", "4i", 0, 0, 0.4327], ["Co", "4j", 0.5, 0, 0.3679]], "relaxed_in": "r²SCAN", "starting_structure": "a calculated one from the Alexandria database"}, "ground_state": {"method": "r²SCAN", "program": "dft", "energy_above_hull_meV_per_atom": 22, "magnetic_order": "antiferromagnetic"}, "notes_on_the_results": {"notes": ["In the calculated order, spins are parallel out to 3.91 Å, and opposed in all of the Co1–Co1 pairs at 4.11 Å and in all of the Co2–Co2 pairs at 4.11 Å. An element's sites are numbered as they come in the structure. The real crystal's pattern can be another.", "It isn't an altermagnet, since a translation takes one spin's atoms to the other's, which makes the two spins' bands the same at every k-point. None of the orders that were searched is one.", "The remaining notes are on the crystal's structure and ground state.", "In its magnetic order, a distortion strains the crystal by up to 0.2% and shifts atoms by up to 0.03 Å, which is averaged out in the structure that is given."]}}